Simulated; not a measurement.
{"formula": "RbKMn2Br6", "space_group": "C2/c", "property": "magnetic ordering temperature, exchange couplings and magnons", "method": {"name": "r²SCAN+U+rVV10 (U = 1.7 eV on Mn) fit to collinear orders' energies, with a classical Monte Carlo", "program": "The DFT code and UppASD 6.0.2", "known_error": "On oxides and fluorides with a U it was mostly too low, and came within a quarter of the measured ordering temperature for 7 of 9 in our first test but only 1 of 11 in a second, where it gave 0.1 to 2 times the measured one, and it was far too high for a ferromagnetic iodide."}, "notes": ["The couplings are from the energies of collinear orders, with the relaxed crystal held. 22 runs were made, in cells of up to 40 atoms. The k-meshes have 6 to 12 points.", "The magnons are from linear spin-wave theory without anisotropy.", "The Curie–Weiss temperature is much rougher than an ordering temperature, and can have the wrong sign where couplings compete.", "A coupling's neighbours are the number of such pairs that an atom of its first site has, on average.", "With the same couplings, quantum spins S would have mean-field and Curie–Weiss temperatures (S + 1)/S times as large as these classical ones.", "With a U the couplings and magnons may still be too strong. Classical spins order too low, which can hide that in the temperature.", "The remaining notes are on the crystal's structure and ground state.", "In our tests on five chlorides and bromides, the gap in r²SCAN with a U was up to 1.5 eV too narrow.", "r²SCAN+U+rVV10 can choose the wrong magnetic order, or give one to a crystal that really has none."], "caution": "Some of these results are doubtful; see the notes after them.", "values": {"neel_temperature_K": 7.9, "mean_field_temperature_K": 42, "curie_weiss_temperature_K": -44, "model_keeps_the_order": true, "magnon_bandwidth_meV": 4.3, "fastest_magnon_speed_km_per_s": 2.6, "slowest_magnon_speed_km_per_s": 0.29, "mean_spins_with_what_they_induce_μB": {"Mn": 5.0}, "chief_couplings": [{"pair": "Mn–Mn", "distance_Å": 4.54, "neighbours": 2, "spins": "opposed", "J_meV": -5.36}, {"pair": "Mn–Mn", "distance_Å": 5.53, "neighbours": 1, "spins": "opposed", "J_meV": -0.02}, {"pair": "Mn–Mn", "distance_Å": 5.73, "neighbours": 1, "spins": "opposed", "J_meV": -0.27}, {"pair": "Mn–Mn", "distance_Å": 6.3, "neighbours": 2, "spins": "parallel", "J_meV": -0.04}, {"pair": "Mn–Mn", "distance_Å": 6.9, "neighbours": 1, "spins": "opposed", "J_meV": 0.03}, {"pair": "Mn–Mn", "distance_Å": 7.83, "neighbours": 2, "spins": "parallel", "J_meV": -0.05}, {"pair": "Mn–Mn", "distance_Å": 8.4, "neighbours": 2, "spins": "opposed", "J_meV": -0.03}, {"pair": "Mn–Mn", "distance_Å": 8.47, "neighbours": 1, "spins": "parallel", "J_meV": -0.04}, {"pair": "Mn–Mn", "distance_Å": 8.59, "neighbours": 1, "spins": "parallel", "J_meV": -0.02}, {"pair": "Mn–Mn", "distance_Å": 8.7, "neighbours": 1, "spins": "opposed", "J_meV": -0.04}, {"pair": "Mn–Mn", "distance_Å": 8.74, "neighbours": 1, "spins": "opposed", "J_meV": -0.03}]}, "structure": {"cell": {"a": 14.901, "b": 12.437, "c": 7.825, "beta": 105.47}, "sites": [["Rb", "4e", 0, 0.1782, 0.25], ["K", "4e", 0, 0.6026, 0.25], ["Mn", "8f", 0.2146, 0.0924, 0.741], ["Br", "8f", 0.1142, 0.4038, 0.1532], ["Br", "8f", 0.1359, 0.0418, -0.0093], ["Br", "8f", 0.1556, 0.2713, 0.6308]], "relaxed_in": "r²SCAN+U+rVV10 (U = 1.7 eV on Mn)", "starting_structure": "a calculated one from the Alexandria database"}, "ground_state": {"method": "r²SCAN+U+rVV10", "program": "dft", "energy_above_hull_meV_per_atom": 75, "magnetic_order": "antiferromagnetic"}, "notes_on_the_results": {"notes": ["They are fitted to E = −Σ J e·e over pairs of unit vectors, so a positive J favours parallel spins. There are 12 couplings, out to 8.7 Å, which take in those of longer bonds. Of the couplings, 1 is too small to tell from none, and taken as none. The fit misses the energies by 0.01 meV per spin, where those energies span 11 meV per spin.", "All of one atom's couplings add up to: Mn +10.8 meV. In such a sum each counts as positive where it favours this order. In the model, parallel spins lie 11 meV per spin above this order, with the structure held.", "In the model this order is stable against every small turn, so no spiral, canting or other order lies lower.", "Its layers or chains are hardly coupled, or their couplings cancel, and a lone layer or chain of such spins never quite orders. So the Monte Carlo's figure is only an estimate: the temperature at which the order spreads across the finite sample that was simulated, or across one of its layers. Whether and where the real crystal orders would depend on its anisotropy and on quantum fluctuations, which are left out."]}, "run_times": {"this_property": ["r²SCAN+U+rVV10 single point, 22 runs (spin-polarised): from 33 s (20 atoms, 12 k-points) to 1.9 min (40 atoms, 8 k-points) on 16 vCPUs, summing to 28 min.", "UppASD, classical Heisenberg Monte Carlo temperature scan with the model's ground state and spin waves (4 spins and 30 couplings per cell, supercells of some thousands of spins): 21 s on 16 vCPUs (AMD EPYC).", "Together these used 7.5 vCPU-hours."]}}